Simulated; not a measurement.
{"formula": "VF2", "space_group": "P4_2/mnm", "property": "infrared spectrum", "method": {"name": "r²SCAN+U (U = 1 eV on V), from the harmonic vibrations at Γ and the Born charges, with those charges from Berry phases, and with the electronic permittivity in HSE06", "program": "dft", "known_error": "In our tests of r²SCAN on 200 measured infrared and Raman lines of 41 crystals, half of the frequencies were within 1.6% and nine in ten within 7%, soft ones worst, but no intensity was compared with a measurement; none of those tests was on a magnet."}, "notes": ["In our tests HSE06's electronic permittivity was 5% below the measured one in MnO, and 7 to 25% below PBEsol+U's in four oxides.", "By symmetry, the optical modes are A1g + B1g + B2g + Eg, seen in Raman spectra alone; A2u + 3Eu, seen in infrared spectra alone; and A2g + 2B1u, seen in neither.", "Only a few kinds of bond are examined in naming a mode's motion, so it may also stretch others.", "The magnetic order has less symmetry than the atoms, and the modes are averaged over its domains, so any splitting that it causes is left out.", "The lines are at their harmonic, transverse frequencies. Stability away from Γ wasn't calculated. Intensities are areas, averaged over directions and for a mole of the formula as it's written. A relative one has the largest as 100, and is null where symmetry forbids the line. Brackets give the direction of the field that is absorbed. Only the main shares of the kinetic energy are given.", "The remaining notes are on the crystal's structure and ground state.", "In our tests on five chlorides and bromides, the gap in r²SCAN with a U was up to 1.5 eV too narrow. We have tested no fluoride, whose gap may be several eV too narrow.", "r²SCAN+U can choose the wrong magnetic order, or give one to a crystal that really has none."], "structure": {"cell": {"a": 4.825, "c": 3.224}, "sites": [["V", "2a", 0, 0, 0], ["F", "4f", 0.3043, 0.3043, 0]], "relaxed_in": "r²SCAN+U (U = 1 eV on V)", "starting_structure": "a measured one from the Crystallography Open Database"}, "values": {"infrared_active_lines": 4, "strongest_line_cm-1": 456, "its_intensity_km_per_mol": 386, "total_intensity_km_per_mol": 664, "highest_polar_longitudinal_frequency_cm-1": 566, "lines": [{"frequency_cm-1": 50, "symmetry": "B1g", "relative_intensity": null, "raman_active": true, "kinetic_energy": "F 100%"}, {"frequency_cm-1": 164, "symmetry": "B1u", "relative_intensity": null, "raman_active": false, "kinetic_energy": "V 67%, F 33%"}, {"frequency_cm-1": 203, "symmetry": "A2g", "relative_intensity": null, "raman_active": false, "kinetic_energy": "F 100%"}, {"frequency_cm-1": 207, "symmetry": "Eu (⊥ c)", "relative_intensity": 8, "raman_active": false, "kinetic_energy": "F 81%, V 19%"}, {"frequency_cm-1": 311, "symmetry": "Eu (⊥ c)", "relative_intensity": 2, "raman_active": false, "kinetic_energy": "V 97%"}, {"frequency_cm-1": 328, "symmetry": "Eg", "relative_intensity": null, "raman_active": true, "kinetic_energy": "F 100%"}, {"frequency_cm-1": 399, "symmetry": "B1u", "relative_intensity": null, "raman_active": false, "kinetic_energy": "F 67%, V 33%", "motion": "stretches V–F"}, {"frequency_cm-1": 414, "symmetry": "A2u (∥ c)", "relative_intensity": 62, "raman_active": false, "kinetic_energy": "F 57%, V 43%", "motion": "stretches V–F"}, {"frequency_cm-1": 429, "symmetry": "A1g", "relative_intensity": null, "raman_active": true, "kinetic_energy": "F 100%", "motion": "stretches V–F"}, {"frequency_cm-1": 456, "symmetry": "Eu (⊥ c)", "relative_intensity": 100, "raman_active": false, "kinetic_energy": "F 73%, V 27%", "motion": "stretches V–F"}, {"frequency_cm-1": 497, "symmetry": "B2g", "relative_intensity": null, "raman_active": true, "kinetic_energy": "F 100%", "motion": "stretches V–F"}]}, "ground_state": {"method": "r²SCAN+U", "program": "dft", "energy_above_hull_meV_per_atom": 0, "magnetic_order": "antiferromagnetic"}, "notes_on_the_results": {"notes": ["The Born charges, as means over directions and each element's atoms, are 2.13 for V and −1.06 for F. A line's dipole needn't follow from the mean Born charges, since their principal values run from −1.52 to −0.52 for F."]}, "run_times": {"this_property": ["r²SCAN+U finite-difference Γ-point phonons with their ground state (12 atoms, 90 k-points, spin-polarised): 5.1 min on 16 vCPUs (AMD EPYC).", "r²SCAN+U single point with Berry-phase polarisation (12 atoms, 150 k-points, spin-polarised): 81 s on 4 vCPUs (AMD EPYC).", "r²SCAN+U single point with Berry-phase polarisation, 9 runs (12 atoms, 150 k-points, spin-polarised): 44 to 81 s each on 16 vCPUs (AMD EPYC), summing to 7.8 min.", "HSE06 single point (12 atoms, 36 k-points, spin-polarised): 20 s on 16 vCPUs (AMD EPYC).", "HSE06 DFPT permittivity and Born charges with their ground state (12 atoms, 36 k-points, spin-polarised): 8.9 min on 16 vCPUs (AMD EPYC).", "Together these used 6.0 vCPU-hours."]}}